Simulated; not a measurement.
{"formula": "PdS", "space_group": "P4_2/m", "property": "relaxed structure and ground state", "method": {"name": "LAK", "program": "VASP 6.6.1", "in_general": "The crystal is relaxed with density functional theory in VASP, a plane-wave PAW code, using LAK, a meta-GGA functional, with spin. DFT starts from a learned potential's guess (PET-MAD or PET-OMat) where that lies near the starting structure, and from the starting structure too where the guess goes far. A few collinear magnetic orders are tried wherever a moment survives, and the relaxation keeps the starting symmetry unless such an order lowers it. All this is at 0 K, for perfectly ordered crystals, without zero-point energy, spin–orbit coupling, a Hubbard U or long-range dispersion forces. VASP gives the energies, forces and stresses, and our own optimiser moves the atoms and the cell, with the stress corrected for the finite cutoff."}, "structure": {"cell": {"a": 6.62, "c": 6.761}, "sites": [["Pd", "2c", 0, 0.5, 0], ["Pd", "2e", 0, 0, 0.25], ["Pd", "4j", 0.4648, 0.2563, 0], ["S", "8k", 0.1914, 0.3091, 0.2286]], "relaxed_in": "LAK", "starting_structure": "a measured one from the Crystallography Open Database", "before_relaxation": {"space_group": "P4_2/m", "cell": {"a": 6.429, "c": 6.611}, "sites": [["Pd", "2c", 0, 0.5, 0], ["Pd", "2e", 0, 0, 0.25], ["Pd", "4j", 0.4678, 0.2571, 0], ["S", "8k", 0.1936, 0.3075, 0.229]]}}, "values": {"volume_Å3_per_atom": 18.52, "density_g_per_cm3": 6.21, "formation_energy_eV_per_atom": -0.468, "band_gap_eV": 0.23, "least_direct_gap_eV": 0.26, "magnetic_order": "none"}, "measured": ["Measured at an unlisted temperature: a = 6.429 Å and c = 6.611 Å (Brese et al., Acta Crystallographica C, 1985; COD 9013399). The relaxed volume is 8.4% larger. In the measured cell, the relaxed fractional coordinates put every atom within 0.02 Å of its measured place."], "notes_on_the_results": {"notes": ["Relaxed PdS: space group P4_2/m, 16 atoms in the primitive cell, 18.52 Å³ per atom, 6.21 g/cm³", "Neighbours: Pd1 has 4 S at 2.36 Å [PdS₄ square, angles 82 to 98°]. Pd2 has 4 S at 2.41 Å [PdS₄ square]. Pd3 has 4 S at 2.41 Å [PdS₄ square, angles 80 to 99°]. S has 4 Pd (1 at 2.36 and 3 at 2.41 Å). The shortest Pd–Pd distance is 3.26 Å.", "Formation energy: −0.468 eV per atom, from fcc Pd (space group Fm-3m, ferromagnetic in LAK, unlike the real metal) and orthorhombic S₈ (space group Fddd).", "Magnetism: no moments survive from a start with parallel spins.", "Band gap (LAK): 0.23 eV, indirect, from a point near k = (0.01, 0.35, 0) to Γ. The least direct gap is 0.26 eV, at Γ. Here k is in the reciprocal axes of the conventional cell."]}, "run_times": {"this_calculation": ["VASP, LAK single point (16 atoms, 3×3×3 k-mesh, spin-polarised, light settings): 3.0 min on 4 vCPUs (Intel Xeon).", "VASP, LAK single point, 2 runs (16 atoms): 1.9 min (96 k-points) and 2.8 min (128 k-points) on 16 vCPUs (Intel Xeon).", "The learned potential PET-OMat, finite-difference Hessian to precondition DFT's relaxation (16 atoms): 12 s on 4 vCPUs (Intel Xeon).", "VASP, LAK relaxation (16 atoms, 36 k-points, 4 steps): 7.4 min on 16 vCPUs (AMD EPYC).", "VASP, LAK single point with band energies (16 atoms, 96 k-points, bands at 107 k-points): 8.1 min on 16 vCPUs (Intel Xeon).", "Together these used 5.6 vCPU-hours."]}}